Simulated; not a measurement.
{"formula": "Ag3Sn", "space_group": "I4/mmm", "property": "Mössbauer parameters", "of": {"nucleus": "119Sn"}, "method": {"name": "r²SCAN", "program": "dft", "known_error": "In our tests its isomer shifts missed 27 measured ones by 0.12 mm/s on average, and its splittings were typically a quarter off, and too large for tin(II)."}, "notes": ["The parameters are for atoms at rest. Velocities are for the γ ray of 23.87 keV. The splitting has the sign of eQVzz, for the excited level's tabulated quadrupole moment Q of −132 mb (Stone, IAEA, INDC(NDS)-0833, 2021).", "The isomer shift is against CaSnO₃ or SnO₂, from the density at the nucleus by a straight line that is fitted to the measured shifts of 27 sites. How well it ranks similar crystals hasn't been tested.", "Spin–orbit coupling is left out, which can move the gradients at and beside Sn. In our tests it moved some heavy elements' by next to nothing, and Bi's in Bi₂Se₃ by over half.", "The remaining notes are on the crystal's structure and ground state.", "r²SCAN puts grey tin, the reference for Sn, about 0.1 eV per atom too far below white tin, the metal (against the real difference in Mehl et al., arXiv:2010.07168). So a metal's formation energy can be about 0.1 eV too high for each Sn atom, as our fit to measured intermetallics also finds, with a wide scatter. That changes its energy above the hull only where elemental Sn is a competing phase."], "caution": "Some of these results are doubtful; see the notes after them.", "values": {"sites": {"Sn": {"isomer_shift_mm_per_s": 2.11, "quadrupole_splitting_mm_per_s": -0.02}}}, "structure": {"cell": {"a": 4.24, "c": 8.396}, "sites": [["Ag", "2a", 0, 0, 0], ["Ag", "4d", 0, 0.5, 0.25], ["Sn", "2b", 0, 0, 0.5]], "relaxed_in": "r²SCAN", "starting_structure": "a calculated one from the Alexandria database"}, "ground_state": {"method": "r²SCAN", "program": "dft", "energy_above_hull_meV_per_atom": 42, "magnetic_order": "none"}, "notes_on_the_results": {"notes": ["At Sn, a coarser mesh of k-points changes the quadrupole splitting by 0.01 mm/s.", "So its gradient, in 10²¹ V/m², isn't given as a value: Vzz = +0.30 along c and η = 0.", "By Löwdin's projections, Sn's valence shell holds 1.67 s and 3.29 p electrons, of which the p orbital along the axis of Vzz holds 1.12 electrons, and the two across it 1.08 each on average. These counts move charge from anions to cations, so they compare only between sites with like neighbours, and to about 0.03 electron. In our tests an imbalance of under 0.2 electron followed the gradient poorly. In a few test crystals an s electron was worth about +3.6 mm/s of shift, and a p electron −0.4.", "The remaining notes are on the crystal's structure and ground state.", "Another structure of this formula, one built by analogy in space group Cmcm, lies 23 meV per atom below the crystal.", "Another structure of this formula, a measured one (COD 9011118) in space group Pmmn, lies 21 meV per atom below the crystal."]}, "run_times": {"this_property": ["r²SCAN single point with electric field gradients (4 atoms, 16,000 k-points): 11 s on 16 vCPUs (AMD EPYC).", "r²SCAN single point with electric field gradients (4 atoms, 5,488 k-points): 20 s on 4 vCPUs (AMD EPYC).", "r²SCAN single point (4 atoms, 3,200 k-points): 20 s on 4 vCPUs (AMD EPYC).", "Together these used 5.6 vCPU-minutes."]}}